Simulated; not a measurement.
{"formula": "Na3AcSb2Se6", "space_group": "C2/m", "property": "spin–orbit splittings at the band edges", "method": {"name": "r²SCAN with spin–orbit coupling", "program": "dft", "known_error": "In our tests on 11 semiconductors with no atom heavier than tellurium, r²SCAN's split-off energies were typically 5% under the measured ones (in Carrier and Wei, arXiv:cond-mat/0403409), while its gaps are usually too narrow, and its spin splittings have had only one test against measurement (Sakano et al., arXiv:1205.3005)."}, "notes": ["The bands, and so the gap, were made self-consistent with spin–orbit coupling, with no atom moved.", "The crystal has an inversion, which with time reversal keeps every level twofold, so no band's spins are split.", "Coordinates of k are in the reciprocal axes of the conventional cell.", "The remaining notes are on the crystal's structure and ground state.", "The gap in r²SCAN+rVV10 is typically 20 to 30% too narrow, by our tests.", "With spin–orbit coupling a gap in r²SCAN+rVV10 is usually too narrow, so it needn't be nearer the real one than the gap without."], "structure": {"cell": {"a": 7.323, "b": 12.721, "c": 7.366, "beta": 109.48}, "sites": [["Na", "2a", 0, 0, 0], ["Na", "4g", 0, 0.334, 0], ["Ac", "2d", 0, 0.5, 0.5], ["Sb", "4h", 0, 0.1676, 0.5], ["Se", "4i", 0.2296, 0, 0.7431], ["Se", "8j", 0.2445, 0.1768, 0.2609]], "relaxed_in": "r²SCAN+rVV10", "starting_structure": "a calculated one from the Alexandria database"}, "values": {"r²SCAN_gap_without_the_coupling_eV": 1.9, "r²SCAN_gap_with_the_coupling_eV": 1.79, "valence_top_at": "near k = (0.36, 0.38, 0.22)", "conduction_bottom_at": "zone-boundary point k = (0, 0, 0.5)", "valence_spin_splitting_meV": 0, "valence_spin_splitting_coefficient_α_eV_Å": 0, "conduction_spin_splitting_meV": 0, "conduction_spin_splitting_coefficient_α_eV_Å": 0}, "ground_state": {"method": "r²SCAN+rVV10", "program": "dft", "energy_above_hull_meV_per_atom": 23, "magnetic_order": "none"}, "notes_on_the_results": {"notes": ["Without the coupling, the conduction edge at the zone-boundary point k = (0, 0, 0.5) has three levels within 795 meV. With it, the second pair of levels there lies 599 meV higher than the first, and the third 980 meV higher. The closest fit to one threefold level has a split-off energy of 487 meV. That doesn't count as a value, since they may be unrelated f levels of Ac.", "Without the coupling, the valence edge isn't a threefold level that lies clear of the other bands, so it gets no split-off energy."]}, "run_times": {"this_property": ["r²SCAN single point, 2 runs (12 atoms): 26 s (40 k-points) and 52 s (5×5×5 k-mesh) on 4 vCPUs (Intel Xeon).", "r²SCAN single point with band energies (12 atoms, 40 k-points, bands at 80 k-points): 29 s on 16 vCPUs (Intel Xeon).", "r²SCAN single point with band energies, 3 runs (12 atoms, 40 k-points): from 32 s (bands at 15 k-points) to 40 s (bands at 34 k-points) on 4 vCPUs (Intel Xeon), summing to 1.8 min.", "r²SCAN+SOC single point with band energies (12 atoms, 40 k-points, with a search for the band edges over many further k-points): 17 min on 16 vCPUs (Intel Xeon).", "Together these used 4.9 vCPU-hours."]}}